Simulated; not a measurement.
{"formula": "Ni2CrS4", "space_group": "Imma", "property": "plasma frequency and Fermi velocity", "method": {"name": "r²SCAN", "program": "The DFT code and BoltzTraP2 26.3.1", "known_error": "In our tests on 28 metals, its plasma frequencies missed the measured ones by 13% in the median and were mostly too high, most of all in the magnets Fe and FeSn, at 1.7 and 2.6 times the measured."}, "notes": ["BoltzTraP2 interpolated the bands from 428 irreducible k-points. The sums over the Fermi surface are at 300 K, without spin–orbit coupling. The plasma frequency is Drude's, unscreened. All electrons are taken to have one mean free path λ, which isn't calculated. Correlations that make electrons heavier are left out.", "These are the figures of the magnetic order that is given, and can change much with that order.", "The remaining notes are on the crystal's structure and ground state.", "Without a U, r²SCAN can turn an insulating sulfide or selenide with moments into a metal, as r²SCAN did GaV₄S₈ in our tests, though most such metals had no gap in HSE06 either.", "r²SCAN can give a metal moments that are too large, or that the real one lacks, and can choose the wrong order."], "structure": {"cell": {"a": 6.744, "b": 6.859, "c": 9.64}, "sites": [["Ni", "4a", 0, 0, 0], ["Ni", "4e", 0, 0.25, 0.6256], ["Cr", "4c", 0.25, 0.25, 0.25], ["S", "8h", 0, 0.0099, 0.2403], ["S", "8i", 0.2353, 0.25, 0.0046]], "relaxed_in": "r²SCAN", "starting_structure": "a calculated one from the Alexandria database"}, "values": {"plasma_frequency_eV": 2.3, "rms_fermi_velocity_1e5_m_per_s": 3.02, "resistivity_times_mean_free_path_1e-16_ohm_m2": 31.6, "lowest_plasma_frequency_eV": 2.04, "highest_plasma_frequency_eV": 2.46, "resistivity_times_mean_free_path_along_best_axis_1e-16_ohm_m2": 27.0, "resistivity_times_mean_free_path_along_worst_axis_1e-16_ohm_m2": 40.9, "spin_polarisation_of_current_percent": 68}, "ground_state": {"method": "r²SCAN", "program": "dft", "energy_above_hull_meV_per_atom": 20, "magnetic_order": "ferrimagnetic"}, "notes_on_the_results": {"notes": ["The plasma frequency is 2.46 eV along b, 2.38 along a and 2.04 along c, with a root mean square of 2.30.", "The resistivity times λ is 27.0 × 10⁻¹⁶ Ω m² along a, 29.7 along b and 40.9 along c, with a harmonic mean of 31.6.", "The mean plasma frequency is 2.11 eV for the majority spin and 0.92 eV for the minority spin, which add in squares. In these sums the two spins have 0.30 and 0.06 states per eV and atom, with root-mean-square velocities of 3.01 and 3.04 × 10⁵ m/s. With one relaxation time, the current's spin polarisation is 68%, in favour of the majority spin."]}, "run_times": {"this_property": ["r²SCAN single point with band energies, 5 runs (14 atoms, 400 k-points, spin-polarised): from 28 s (bands at 64 k-points) to 68 s (bands at 428 k-points) on 16 vCPUs (AMD EPYC), summing to 4.2 min.", "BoltzTraP2, band interpolation and Boltzmann transport, 3 runs (14 atoms): from 5 s (13 bands, 64 irreducible k-points) to 6 s (14 bands, 428 irreducible k-points) on 4 vCPUs (AMD EPYC), summing to 16 s.", "Together these used 69 vCPU-minutes."]}}